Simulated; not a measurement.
{"formula": "SrMgF4", "space_group": "P2_1/c", "property": "phonon spectrum", "method": {"name": "harmonic phonons by finite displacements in r²SCAN", "program": "Our DFT code for the forces and phonopy 4.13 for the interpolation, with our own scripts for the force constants and sums", "known_error": "In our tests of r²SCAN, 11 of 136 crystals with a measured structure had an imaginary mode, and in 7 crystals whose lowest mode was at 20i to 73i cm⁻¹, VASP's lay within 9 cm⁻¹ of it."}, "notes": ["The force constants are from frozen waves at 8 distinct wavevectors, on a superlattice that is at least 11 Å across.", "The LO–TO splitting is from Born charges and ε∞ found by perturbation theory in our DFT code with r²SCAN.", "The optical frequencies at Γ are without the shift of the longitudinal modes.", "The zone's boundary is listed only where a wave doubles the cell.", "The dispersion's lines are in the reciprocal axes of the conventional cell, and run from Γ up to the wave that doubles the primitive cell. A point with * is interpolated, which is least sure for the lowest branches, and can make a real mode imaginary. At ζ = 0 the longitudinal modes have their shift for that direction. A mode with * that lies below the lowest calculated one may be the interpolation's own error.", "A negative frequency is an imaginary one.", "Wavevectors q are in the reciprocal axes of the conventional cell.", "The remaining notes are on the crystal's structure and ground state.", "The gap of a halide in r²SCAN is typically 25 to 35% too narrow, by our tests."], "caution": "Some of these results are doubtful; see the notes after them.", "values": {"has_imaginary_modes": true, "most_imaginary_frequency_cm-1": -13, "most_imaginary_at": "q = (1/2, 0, 0)", "highest_frequency_cm-1": 566, "optical_frequencies_at_gamma_cm-1": [47, 78, 80, 84, 88, 99, 109, 113, 121, 127, 130, 131, 141, 151, 159, 160, 162, 173, 180, 191, 192, 196, 199, 199, 212, 217, 224, 230, 230, 236, 251, 253, 255, 256, 257, 274, 283, 289, 292, 293, 298, 306, 310, 311, 321, 323, 329, 337, 342, 346, 352, 368, 372, 378, 393, 406, 411, 427, 434, 435, 440, 443, 464, 476, 478, 489, 491, 507, 510], "highest_longitudinal_frequency_at_gamma_cm-1": 565, "frequencies_at_zone_boundary_cm-1": {"q = (1/2, 0, 0)": [-13, 50, 59, 68, 78, 86, 92, 97, 111, 112, 119, 128, 128, 134, 137, 139, 144, 155, 160, 161, 163, 182, 182, 194, 194, 195, 210, 216, 218, 225, 225, 233, 245, 249, 249, 250, 259, 263, 281, 281, 285, 286, 300, 307, 307, 313, 317, 322, 329, 335, 335, 337, 346, 358, 365, 369, 392, 393, 413, 419, 421, 435, 440, 445, 446, 453, 478, 481, 493, 501, 510, 565], "q = (0, 0, 1/2)": [43, 43, 73, 73, 78, 78, 92, 92, 105, 105, 119, 119, 124, 124, 132, 132, 149, 149, 164, 164, 167, 167, 195, 195, 205, 205, 216, 216, 220, 220, 239, 239, 247, 247, 249, 249, 262, 262, 268, 268, 291, 291, 300, 300, 308, 308, 315, 315, 340, 340, 345, 345, 362, 362, 374, 374, 381, 381, 388, 388, 430, 430, 445, 445, 465, 465, 489, 489, 508, 508, 517, 517], "q = (0, 1/2, 0)": [56, 56, 70, 70, 86, 86, 94, 94, 107, 107, 119, 119, 124, 124, 132, 132, 151, 151, 161, 161, 166, 166, 190, 190, 204, 204, 208, 208, 224, 224, 235, 235, 245, 245, 251, 251, 256, 256, 278, 278, 292, 292, 298, 298, 308, 308, 319, 319, 323, 323, 350, 350, 366, 366, 384, 384, 396, 396, 404, 404, 422, 422, 439, 439, 456, 456, 474, 474, 503, 503, 530, 530], "q = (1/2, 0, 1/2)": [56, 56, 78, 78, 84, 84, 96, 96, 102, 102, 108, 108, 130, 130, 140, 140, 151, 151, 161, 161, 173, 173, 193, 193, 198, 198, 214, 214, 229, 229, 235, 235, 237, 237, 252, 252, 256, 256, 278, 278, 294, 294, 294, 294, 307, 307, 320, 320, 337, 337, 347, 347, 354, 354, 360, 360, 387, 387, 405, 405, 425, 425, 437, 437, 454, 454, 489, 489, 506, 506, 535, 535], "q = (1/2, 1/2, 1/2)": [57, 57, 69, 69, 86, 86, 105, 105, 118, 118, 124, 124, 132, 132, 138, 138, 151, 151, 161, 161, 166, 166, 190, 190, 205, 205, 206, 206, 221, 221, 235, 235, 248, 248, 256, 256, 278, 278, 279, 279, 289, 289, 292, 292, 316, 316, 319, 319, 333, 333, 339, 339, 359, 359, 363, 363, 374, 374, 376, 376, 440, 440, 454, 454, 463, 463, 480, 480, 513, 513, 517, 517], "q = (1/2, 1/2, 0)": [57, 57, 63, 63, 88, 88, 100, 100, 117, 117, 126, 126, 127, 127, 132, 132, 146, 146, 163, 163, 173, 173, 189, 189, 193, 193, 214, 214, 231, 231, 235, 235, 242, 242, 253, 253, 260, 260, 280, 280, 287, 287, 301, 301, 313, 313, 315, 315, 327, 327, 344, 344, 351, 351, 370, 370, 395, 395, 412, 412, 426, 426, 440, 440, 455, 455, 484, 484, 502, 502, 525, 525], "q = (0, 1/2, 1/2)": [60, 60, 63, 63, 76, 76, 104, 104, 114, 114, 118, 118, 131, 131, 139, 139, 147, 147, 148, 148, 184, 184, 188, 188, 205, 205, 207, 207, 232, 232, 233, 233, 242, 242, 244, 244, 268, 268, 284, 284, 292, 292, 294, 294, 318, 318, 318, 318, 336, 336, 338, 338, 358, 358, 363, 363, 386, 386, 394, 394, 429, 429, 446, 446, 466, 466, 470, 470, 515, 515, 521, 521]}, "dispersion_cm-1": {"(ζ, 0, 0)": {"ζ = 0": [0, 0, 0, 47, 77, 80, 84, 99, 109, 113, 119, 121, 127, 131, 131, 151, 155, 159, 162, 173, 174, 180, 191, 192, 199, 199, 201, 212, 218, 224, 229, 230, 237, 251, 253, 255, 256, 257, 274, 284, 289, 292, 293, 298, 306, 310, 311, 321, 323, 337, 341, 342, 346, 352, 368, 378, 393, 395, 411, 427, 427, 435, 440, 441, 451, 464, 476, 478, 489, 491, 507, 566], "ζ = 1/4*": [-13, 28, 54, 58, 70, 85, 86, 95, 107, 116, 120, 121, 130, 133, 138, 146, 153, 155, 161, 164, 167, 182, 187, 195, 196, 198, 207, 213, 216, 221, 225, 232, 247, 249, 251, 254, 256, 260, 278, 280, 287, 291, 296, 303, 306, 313, 315, 321, 324, 335, 340, 341, 346, 355, 366, 368, 394, 400, 408, 424, 427, 435, 440, 441, 447, 457, 478, 480, 491, 496, 508, 566], "ζ = 1/3*": [-14, 37, 61, 69, 70, 80, 89, 97, 107, 113, 121, 122, 133, 134, 138, 143, 150, 153, 160, 162, 165, 183, 185, 194, 195, 196, 212, 212, 216, 223, 225, 233, 247, 248, 250, 252, 257, 262, 280, 280, 284, 290, 297, 305, 309, 311, 314, 324, 325, 335, 339, 339, 346, 356, 365, 367, 394, 398, 410, 423, 423, 435, 440, 443, 446, 455, 478, 481, 492, 498, 509, 565], "ζ = 1/2": [-13, 50, 59, 68, 78, 86, 92, 97, 111, 112, 119, 128, 128, 134, 137, 139, 144, 155, 160, 161, 163, 182, 182, 194, 194, 195, 210, 216, 218, 225, 225, 233, 245, 249, 249, 250, 259, 263, 281, 281, 285, 286, 300, 307, 307, 313, 317, 322, 329, 335, 335, 337, 346, 358, 365, 369, 392, 393, 413, 419, 421, 435, 440, 445, 446, 453, 478, 481, 493, 501, 510, 565]}, "(0, ζ, 0)": {"ζ = 0": [0, 0, 0, 47, 77, 80, 84, 88, 99, 109, 120, 121, 127, 130, 135, 141, 151, 159, 160, 162, 173, 180, 191, 196, 199, 199, 212, 217, 217, 229, 230, 231, 236, 251, 255, 256, 257, 260, 275, 283, 289, 292, 293, 298, 306, 310, 313, 321, 323, 329, 337, 346, 352, 368, 372, 374, 378, 400, 406, 427, 434, 434, 435, 440, 443, 464, 477, 478, 491, 507, 510, 562], "ζ = 1/24*": [-3, 10, 14, 48, 78, 79, 84, 88, 99, 109, 120, 121, 127, 130, 135, 141, 151, 156, 162, 164, 173, 180, 191, 196, 197, 201, 212, 217, 217, 229, 230, 232, 236, 251, 255, 255, 258, 259, 275, 283, 289, 292, 293, 298, 306, 308, 315, 321, 323, 329, 337, 347, 352, 367, 371, 375, 378, 400, 406, 426, 434, 434, 436, 439, 444, 464, 476, 478, 491, 507, 509, 562], "ζ = 1/4*": [30, 56, 61, 63, 78, 85, 88, 96, 99, 104, 114, 119, 119, 128, 137, 137, 148, 149, 165, 167, 171, 179, 189, 193, 194, 205, 207, 212, 221, 229, 231, 240, 240, 242, 251, 253, 256, 265, 277, 277, 292, 293, 294, 299, 301, 310, 318, 321, 326, 328, 340, 356, 358, 365, 367, 376, 385, 398, 400, 422, 429, 432, 437, 438, 456, 468, 472, 475, 498, 505, 507, 554], "ζ = 1/2": [56, 56, 70, 70, 86, 86, 94, 94, 107, 107, 119, 119, 124, 124, 132, 132, 151, 151, 161, 161, 166, 166, 190, 190, 204, 204, 208, 208, 224, 224, 235, 235, 245, 245, 251, 251, 256, 256, 278, 278, 292, 292, 298, 298, 308, 308, 319, 319, 323, 323, 350, 350, 366, 366, 384, 384, 396, 396, 404, 404, 422, 422, 439, 439, 456, 456, 474, 474, 503, 503, 530, 530]}, "(0, 0, ζ)": {"ζ = 0": [0, 0, 0, 47, 77, 80, 84, 99, 100, 109, 113, 121, 127, 130, 131, 147, 151, 159, 160, 162, 173, 180, 191, 192, 199, 199, 201, 212, 217, 224, 229, 230, 240, 251, 253, 255, 256, 259, 274, 284, 289, 292, 293, 306, 310, 311, 321, 323, 326, 337, 342, 346, 352, 359, 368, 378, 385, 393, 407, 411, 427, 435, 440, 442, 464, 476, 478, 489, 491, 506, 507, 529], "ζ = 1/4*": [25, 40, 48, 61, 74, 84, 85, 98, 103, 106, 109, 117, 125, 132, 137, 140, 144, 153, 163, 167, 173, 179, 183, 197, 199, 203, 211, 217, 221, 222, 227, 231, 243, 248, 253, 256, 256, 260, 273, 283, 283, 294, 299, 300, 310, 314, 315, 317, 333, 340, 345, 345, 356, 360, 370, 375, 385, 389, 398, 399, 430, 431, 438, 447, 462, 473, 488, 490, 494, 508, 510, 526], "ζ = 1/2": [43, 43, 73, 73, 78, 78, 92, 92, 105, 105, 119, 119, 124, 124, 132, 132, 149, 149, 164, 164, 167, 167, 195, 195, 205, 205, 216, 216, 220, 220, 239, 239, 247, 247, 249, 249, 262, 262, 268, 268, 291, 291, 300, 300, 308, 308, 315, 315, 340, 340, 345, 345, 362, 362, 374, 374, 381, 381, 388, 388, 430, 430, 445, 445, 465, 465, 489, 489, 508, 508, 517, 517]}}, "density_of_states": {"bin_width_cm-1": 40, "percent_of_modes": [1, 6, 9, 11, 8, 10, 10, 11, 9, 8, 5, 6, 5, 2, 0], "percent_imaginary": "<0.1"}, "mean_frequency_cm-1": null, "zero_point_energy_meV_per_atom": null, "vibrational_entropy_J_per_K_mol_atoms": null, "isochoric_heat_capacity_J_per_K_mol_atoms": null}, "structure": {"cell": {"a": 7.536, "b": 5.562, "c": 7.862, "beta": 101.84}, "sites": [["Sr", "4e", 0.1764, 0.2284, 0.4089], ["Mg", "4e", 0.3339, 0.7269, 0.2031], ["F", "4e", 0.1116, 0.5165, 0.1661], ["F", "4e", 0.1635, 0.5057, 0.639], ["F", "4e", 0.3299, 0.6745, 0.9493], ["F", "4e", 0.4408, 0.0933, 0.7802]], "relaxed_in": "r²SCAN", "starting_structure": "a calculated one from the Alexandria database"}, "ground_state": {"method": "r²SCAN", "program": "our DFT code", "energy_above_hull_meV_per_atom": 24, "magnetic_order": "none"}, "notes_on_the_results": {"notes": ["There are imaginary modes at 1 of the 8 wavevectors that were calculated. The lowest calculated mode is 13i cm⁻¹ at q = (1/2, 0, 0). It has 54% of its kinetic energy on Sr, 36% on F and 10% on Mg. So the crystal would probably distort at 0 K, unless zero-point motion prevents it. Heat can make such a structure stable, which harmonic phonons can't show.", "The sums over the modes don't count as values, since they need every mode to be real. With every imaginary mode taken as a real one of the same size, the sums over the zone give a mean frequency of 267 cm⁻¹, a zero-point energy of 49.7 meV per atom, and at 298 K an entropy of 24.4 and a heat capacity of 21.3 J/(K·mol of atoms).", "The remaining notes are on the crystal's structure and ground state.", "Another structure of this formula, a measured one (COD 2012071) in space group P2_1, lies 8 meV per atom below the crystal."]}, "run_times": {"this_property": ["Our DFT code, r²SCAN single point, 37 runs (24 atoms, 32 k-points): 26 to 47 s each on 4 vCPUs (Intel Xeon), summing to 20 min.", "Our DFT code, r²SCAN single point, 126 runs (48 atoms, 16 k-points): 13 to 56 s each on 16 vCPUs (Intel Xeon), summing to 51 min.", "Our DFT code, r²SCAN DFPT permittivity and Born charges with their ground state (24 atoms, 32 k-points, further k-points of its own for the field's response): 17 s on 16 vCPUs (Intel Xeon).", "phonopy, phonon spectrum and thermal properties from given force constants (24 atoms): 8 s on 4 vCPUs (AMD EPYC).", "phonopy, phonon density of states from given force constants (24 atoms): 3 s on 4 vCPUs (AMD EPYC).", "phonopy, phonon dispersion from given force constants (24 atoms): 1 s on 4 vCPUs (AMD EPYC).", "Together these used 15 vCPU-hours."]}}